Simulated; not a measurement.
{"material": "amorphous Al₀.₉La₀.₁O₁.₅ on monolayer MoTe₂", "family": "amorphous insulators on monolayer channels", "design": {"channel": "MoTe2", "host": "Al", "guest": "La", "share": 0.1, "nitrogen": 0}, "what": "one periodic stack of amorphous Al₀.₉La₀.₁O₁.₅ and monolayer MoTe₂, with two interfaces", "formula": "Al59La7Mo12H8O103Te24", "method": "A stack is periodic, with one perfect trigonal prismatic sheet of 12 formula units between the two faces of a film of the insulator. The film was melted and quenched alone by the learned potential PET-MAD, with every mass set to 25 u, and four hydrogens on each face, which extra anions balance (two H₂O in an oxide). Restraints kept it within 21 Å, the anions apart, and each hydrogen on an anion near its face. That potential, with D3's dispersion, laid the sheet on the film and set the stack's height. Then r²SCAN+rVV10 relaxed its atoms for up to about eight steps at Γ, and r²SCAN at one other k-point lined up the sheet and the film's middle by the potentials at their atoms. The insulator's edges are medians over 6 cells of the glass alone, which PET-MAD quenched and r²SCAN relaxed. They are from PBE0 with 1/ε∞ of exact exchange, in one snapshot of PET-MAD's zero-point and 300 K vibrations. The sheet is cut from the 2H crystal, as r²SCAN+rVV10 relaxes that. Its edges are the free sheet's in HSE06, each moved as spin–orbit coupling moves r²SCAN's. The code is our DFT code, but for the crystal, the spin–orbit shifts and the glass's ε∞, which are VASP's.", "check_against_measurements": {"summary": "This method failed its check, against 20 barriers for holes by photoemission on MoS₂ and WS₂ of one or more layers. A change of insulator was 1.31 eV off (root mean square), where 0.5 was allowed and predicting no change gives 1.28. The values were 1.0 eV off, and the worst, one each of TiO₂ and ZnO, 2.5 eV. Three changes of channel on silica were 0.95 eV off, against 0.57. Six conduction edges by internal photoemission were from 0.4 eV too low to 1.4 eV too high. These figures are from before hydrogen was tethered to the anions in the melt. The channel's gap, which the barrier for electrons subtracts, is unchecked, as are the density, the permittivity and the bonds.", "properties": {}}, "caveats": ["The barriers rest on the dipoles of the film's faces, which the potential and the assumed amount of hydrogen set, and the standard errors leave that out. The potential feels no long-range field, and nothing keeps a film unpolarised. So a stack's barriers are for the film's middle, between faces whose own can differ by 2 eV. An insulator that is grown on a sheet may meet it quite differently, and its screening of the sheet's gap isn't included.", "A stack has a gap if r²SCAN gives it over 0.3 eV at its one k-point. The others are averaged in, and the mean is unsound if they are the majority.", "By our own rule, a cell is partly crystallised if its cations' strongest Bragg peak is over half a perfect crystal's. Glassy ones have 0.15 to 0.4 of it, and some lie between.", "The hybrid's gaps of these glasses can miss those of real films by about 2 eV either way. Silica's is 9.9 eV against a measured 8.9 (Afanas'ev and Stesmans, 2000).", "The quick quench leaves defects in some films, such as molecules of water, or silicon with under four anions."], "this_stack": {"electron_barrier_ev": 2.104, "hole_barrier_ev": 3.583, "r2scan_gap_at_one_k_point_ev": 1.52}, "mean_of_all_stacks": {"electron_barrier_ev": 1.752, "hole_barrier_ev": 3.939, "percent_with_a_gap": 100.0}, "partly_crystallised": false, "strongest_bragg_peak_of_the_cations": 0.21, "closest_pair_across_without_hydrogen": {"atoms": "Te–O", "angstrom": 2.98}, "hydrogens_on_no_anion": 0, "oxygens_with_two_or_more_hydrogens": 1, "quench_ps": 15.0, "structure_from_learned_potential": {"lattice_angstrom": [[12.271, 0.0, 0.0], [-6.135, 10.627, 0.0], [0.0, 0.0, 26.28]], "sites_fractional": [["Mo", 0.173, 0.6678, 0.0686], ["Te", 0.8391, 0.3331, 0.9997], ["Te", 0.8401, 0.3362, 0.1365], ["Mo", 0.3395, 0.0011, 0.0697], ["Te", 0.0083, 0.6687, 0.9985], ["Te", 0.0052, 0.6674, 0.136], ["Mo", 0.1733, 0.1676, 0.0687], ["Te", 0.8401, 0.8347, 0.9994], ["Te", 0.8408, 0.8355, 0.1345], ["Mo", 0.3395, 0.5016, 0.0683], ["Te", 0.0073, 0.1685, 0.0001], ["Te", 0.0062, 0.1683, 0.1366], ["Mo", 0.5057, 0.8328, 0.0697], ["Te", 0.1731, 0.5018, 0.0], ["Te", 0.1729, 0.5012, 0.1371], ["Mo", 0.5062, 0.3338, 0.0675], ["Te", 0.1751, 0.0019, 0.0002], ["Te", 0.1722, 0.0014, 0.1376], ["Mo", 0.6723, 0.667, 0.0673], ["Te", 0.3388, 0.3342, 0.9999], ["Te", 0.3408, 0.3352, 0.1365], ["Mo", 0.8402, 0.0023, 0.0682], ["Te", 0.5049, 0.6675, 0.9997], ["Te", 0.507, 0.6663, 0.1368], ["Mo", 0.6731, 0.169, 0.069], ["Te", 0.3406, 0.8347, 0.0016], ["Te", 0.3393, 0.8335, 0.1377], ["Mo", 0.8405, 0.5011, 0.0669], ["Te", 0.5052, 0.1657, 0.0001], ["Te", 0.5069, 0.1692, 0.1371], ["Mo", 0.0082, 0.8354, 0.0677], ["Te", 0.6727, 0.5002, 0.9989], ["Te", 0.6741, 0.4997, 0.1346], ["Mo", 0.0064, 0.3353, 0.0684], ["Te", 0.6701, 0.0002, 0.0017], ["Te", 0.6738, 0.0016, 0.1371], ["Al", 0.4383, 0.8815, 0.4844], ["Al", 0.72, 0.0796, 0.3694], ["O", 0.9887, 0.4299, 0.2824], ["O", 0.5736, 0.7336, 0.5526], ["Al", 0.7211, 0.4204, 0.7917], ["O", 0.6246, 0.7961, 0.2932], ["Al", 0.6401, 0.9028, 0.8376], ["O", 0.6333, 0.7565, 0.8622], ["O", 0.7388, 0.496, 0.5441], ["Al", 0.8305, 0.6763, 0.6801], ["Al", 0.9494, 0.0923, 0.5678], ["La", 0.4088, 0.867, 0.7012], ["Al", 0.7839, 0.9018, 0.3123], ["O", 0.7811, 0.0233, 0.5931], ["O", 0.2303, 0.5392, 0.3971], ["O", 0.0109, 0.8249, 0.3463], ["O", 0.434, 0.4828, 0.6935], ["O", 0.3126, 0.6197, 0.7245], ["O", 0.4325, 0.6564, 0.3542], ["O", 0.876, 0.7751, 0.8021], ["O", 0.1232, 0.2238, 0.4465], ["O", 0.2163, 0.0414, 0.3988], ["O", 0.0308, 0.0601, 0.3527], ["Al", 0.332, 0.9899, 0.3999], ["O", 0.3703, 0.7916, 0.544], ["Al", 0.3276, 0.5493, 0.6689], ["O", 0.9308, 0.7396, 0.5273], ["Al", 0.7525, 0.5197, 0.349], ["Al", 0.2797, 0.0058, 0.8175], ["Al", 0.3311, 0.8028, 0.8317], ["O", 0.3126, 0.956, 0.3346], ["Al", 0.725, 0.7522, 0.8076], ["O", 0.9792, 0.789, 0.709], ["O", 0.6143, 0.9454, 0.4961], ["O", 0.4786, 0.4967, 0.2758], ["Al", 0.477, 0.2259, 0.5992], ["O", 0.4364, 0.6892, 0.6352], ["O", 0.2775, 0.2421, 0.2793], ["O", 0.1728, 0.5282, 0.6373], ["Al", 0.1225, 0.8251, 0.6697], ["Al", 0.2126, 0.3745, 0.4056], ["O", 0.646, 0.0442, 0.8259], ["Al", 0.8887, 0.8445, 0.4946], ["Al", 0.9349, 0.5912, 0.535], ["La", 0.182, 0.5909, 0.4856], ["Al", 0.6098, 0.2581, 0.4015], ["O", 0.8234, 0.7423, 0.6229], ["O", 0.7906, 0.605, 0.4133], ["Al", 0.6069, 0.7943, 0.4914], ["O", 0.7368, 0.8968, 0.7861], ["Al", 0.5097, 0.8112, 0.3308], ["O", 0.006, 0.3545, 0.4896], ["O", 0.293, 0.5416, 0.5456], ["O", 0.0694, 0.4214, 0.773], ["O", 0.6329, 0.9362, 0.6973], ["O", 0.8675, 0.4972, 0.7539], ["O", 0.7941, 0.5134, 0.844], ["O", 0.0163, 0.2131, 0.2756], ["O", 0.5752, 0.6174, 0.7892], ["La", 0.6956, 0.1416, 0.6538], ["O", 0.6837, 0.646, 0.2261], ["Al", 0.2552, 0.0921, 0.7186], ["O", 0.0949, 0.6528, 0.5564], ["O", 0.7366, 0.7801, 0.4677], ["Al", 0.247, 0.8106, 0.3046], ["Al", 0.9631, 0.1539, 0.3457], ["O", 0.2436, 0.9457, 0.7048], ["O", 0.321, 0.4604, 0.4562], ["O", 0.8792, 0.9873, 0.6919], ["Al", 0.3729, 0.9316, 0.5828], ["O", 0.8867, 0.1029, 0.5064], ["Al", 0.9657, 0.3023, 0.734], ["O", 0.2728, 0.1367, 0.4962], ["La", 0.6778, 0.8154, 0.6358], ["O", 0.0032, 0.9472, 0.451], ["O", 0.4574, 0.7329, 0.4606], ["Al", 0.0863, 0.3586, 0.6419], ["O", 0.8082, 0.8502, 0.3748], ["O", 0.6962, 0.6663, 0.7051], ["O", 0.527, 0.2447, 0.5344], ["Al", 0.7344, 0.0614, 0.5338], ["O", 0.2973, 0.0503, 0.8814], ["Al", 0.3548, 0.3349, 0.6603], ["O", 0.7844, 0.0057, 0.8832], ["O", 0.4707, 0.7938, 0.8256], ["La", 0.2877, 0.3485, 0.5337], ["Al", 0.5607, 0.0926, 0.7925], ["O", 0.256, 0.8064, 0.8877], ["Al", 0.615, 0.6495, 0.2824], ["O", 0.1736, 0.8477, 0.2548], ["O", 0.2461, 0.4757, 0.2939], ["O", 0.676, 0.1907, 0.367], ["Al", 0.9684, 0.2112, 0.4579], ["O", 0.5983, 0.415, 0.7493], ["O", 0.5973, 0.3876, 0.3691], ["O", 0.9065, 0.9256, 0.552], ["O", 0.9681, 0.5613, 0.4736], ["O", 0.3233, 0.5375, 0.8257], ["Al", 0.9752, 0.9182, 0.3846], ["O", 0.4999, 0.3864, 0.4694], ["O", 0.7088, 0.3601, 0.4528], ["O", 0.4099, 0.3238, 0.5993], ["O", 0.898, 0.446, 0.5756], ["O", 0.8075, 0.054, 0.3179], ["Al", 0.1489, 0.6492, 0.6174], ["Al", 0.3285, 0.3875, 0.3041], ["O", 0.8222, 0.1608, 0.7397], ["Al", 0.9787, 0.5408, 0.3178], ["O", 0.3943, 0.9573, 0.8025], ["O", 0.8735, 0.8613, 0.2727], ["O", 0.1805, 0.1303, 0.6644], ["Al", 0.7164, 0.698, 0.4051], ["Al", 0.7551, 0.4302, 0.6025], ["O", 0.09, 0.8995, 0.6148], ["O", 0.5046, 0.9853, 0.6235], ["O", 0.7541, 0.2065, 0.5485], ["O", 0.2485, 0.3848, 0.6385], ["O", 0.3479, 0.3789, 0.3711], ["Al", 0.8462, 0.4997, 0.4323], ["O", 0.5389, 0.1127, 0.7253], ["Al", 0.0825, 0.3708, 0.2964], ["Al", 0.9465, 0.8251, 0.5839], ["O", 0.4012, 0.2349, 0.6928], ["O", 0.593, 0.9289, 0.373], ["O", 0.3659, 0.7708, 0.299], ["O", 0.3344, 0.8676, 0.4343], ["Al", 0.2728, 0.6123, 0.3336], ["O", 0.345, 0.1401, 0.7771], ["O", 0.1429, 0.6535, 0.3284], ["O", 0.092, 0.0433, 0.7486], ["Al", 0.9141, 0.3218, 0.5475], ["Al", 0.7723, 0.9997, 0.7346], ["O", 0.0582, 0.654, 0.6698], ["La", 0.9897, 0.6461, 0.8242], ["Al", 0.4775, 0.6502, 0.8299], ["O", 0.0857, 0.3124, 0.3595], ["Al", 0.4933, 0.4271, 0.4068], ["O", 0.0522, 0.2501, 0.6957], ["O", 0.1122, 0.1331, 0.5705], ["O", 0.8756, 0.5953, 0.2952], ["Al", 0.1898, 0.0663, 0.6041], ["O", 0.6086, 0.2547, 0.8006], ["Al", 0.2227, 0.5501, 0.781], ["O", 0.5546, 0.5925, 0.4119], ["Al", 0.9289, 0.5088, 0.6928], ["Al", 0.4148, 0.6838, 0.5688], ["Al", 0.1592, 0.093, 0.449], ["Al", 0.4113, 0.6045, 0.4187], ["O", 0.8721, 0.1467, 0.4038], ["Al", 0.5669, 0.537, 0.7327], ["La", 0.183, 0.0425, 0.3017], ["Al", 0.6234, 0.3858, 0.5021], ["O", 0.6292, 0.2905, 0.6265], ["O", 0.1271, 0.8792, 0.8055], ["O", 0.4152, 0.9984, 0.519], ["O", 0.2027, 0.6797, 0.8001], ["O", 0.4624, 0.1374, 0.4282], ["Al", 0.5003, 0.2403, 0.7455], ["Al", 0.8873, 0.7433, 0.3034], ["Al", 0.0383, 0.1006, 0.6983], ["O", 0.8148, 0.5297, 0.6568], ["O", 0.7132, 0.6399, 0.3303], ["O", 0.9948, 0.2659, 0.5888], ["O", 0.938, 0.3731, 0.678], ["Al", 0.0114, 0.8817, 0.7669], ["O", 0.8674, 0.4709, 0.3692], ["O", 0.338, 0.0715, 0.5978], ["O", 0.2568, 0.8136, 0.6288], ["Al", 0.4126, 0.1298, 0.4942], ["H", 0.7545, 0.7273, 0.2179], ["H", 0.1324, 0.7923, 0.2265], ["H", 0.4916, 0.4591, 0.2457], ["H", 0.9477, 0.1803, 0.2517], ["H", 0.2774, 0.8889, 0.9002], ["H", 0.7861, 0.0849, 0.877], ["H", 0.357, 0.1366, 0.8887], ["H", 0.7752, 0.9907, 0.9196]]}, "structure_after_r2scan": {"lattice_angstrom": [[12.271, 0.0, 0.0], [-6.135, 10.627, 0.0], [0.0, 0.0, 26.28]], "sites_fractional": [["Mo", 0.1622, 0.67, 0.0653], ["Te", 0.8291, 0.3366, 0.9962], ["Te", 0.8299, 0.3389, 0.133], ["Mo", 0.3302, 0.0059, 0.066], ["Te", 0.998, 0.6713, 0.9956], ["Te", 0.9951, 0.6706, 0.1332], ["Mo", 0.1614, 0.17, 0.0651], ["Te", 0.8296, 0.8372, 0.9967], ["Te", 0.8298, 0.8386, 0.1303], ["Mo", 0.3294, 0.5056, 0.0648], ["Te", 0.9973, 0.1726, 0.996], ["Te", 0.9957, 0.1716, 0.1334], ["Mo", 0.4981, 0.8361, 0.0664], ["Te", 0.1631, 0.5054, 0.996], ["Te", 0.163, 0.5041, 0.1338], ["Mo", 0.4963, 0.3359, 0.0637], ["Te", 0.1643, 0.005, 0.9965], ["Te", 0.1622, 0.0048, 0.1339], ["Mo", 0.6602, 0.6674, 0.0641], ["Te", 0.3284, 0.3373, 0.9963], ["Te", 0.3305, 0.3381, 0.1325], ["Mo", 0.8301, 0.0075, 0.0643], ["Te", 0.4952, 0.6707, 0.9959], ["Te", 0.497, 0.6685, 0.1341], ["Mo", 0.6616, 0.171, 0.0653], ["Te", 0.3323, 0.8384, 0.999], ["Te", 0.3301, 0.8371, 0.1339], ["Mo", 0.8296, 0.5046, 0.0638], ["Te", 0.4954, 0.1689, 0.996], ["Te", 0.4966, 0.1724, 0.1341], ["Mo", 0.9989, 0.8382, 0.0644], ["Te", 0.6622, 0.5028, 0.9947], ["Te", 0.6616, 0.5008, 0.1319], ["Mo", 0.9971, 0.3383, 0.0648], ["Te", 0.6599, 0.0039, 0.9975], ["Te", 0.6644, 0.0056, 0.134], ["Al", 0.4399, 0.8825, 0.4851], ["Al", 0.7218, 0.08, 0.3702], ["O", 0.9897, 0.4296, 0.2835], ["O", 0.5764, 0.736, 0.5527], ["Al", 0.7265, 0.4204, 0.7931], ["O", 0.6264, 0.7961, 0.2933], ["Al", 0.6428, 0.9014, 0.8395], ["O", 0.636, 0.7534, 0.8626], ["O", 0.7407, 0.4964, 0.5452], ["Al", 0.8325, 0.6752, 0.6811], ["Al", 0.9504, 0.0922, 0.5687], ["La", 0.411, 0.8672, 0.7019], ["Al", 0.7854, 0.9024, 0.3125], ["O", 0.7813, 0.0227, 0.5938], ["O", 0.2321, 0.54, 0.3976], ["O", 0.0113, 0.8242, 0.3476], ["O", 0.4345, 0.4782, 0.6943], ["O", 0.3177, 0.6178, 0.7251], ["O", 0.4338, 0.6582, 0.355], ["O", 0.8775, 0.7765, 0.802], ["O", 0.1243, 0.2231, 0.4471], ["O", 0.2183, 0.0419, 0.4], ["O", 0.032, 0.0603, 0.354], ["Al", 0.3326, 0.9891, 0.401], ["O", 0.3724, 0.7924, 0.5447], ["Al", 0.3307, 0.5473, 0.6693], ["O", 0.9334, 0.7405, 0.5277], ["Al", 0.7535, 0.52, 0.349], ["Al", 0.282, 0.0039, 0.8186], ["Al", 0.3309, 0.7993, 0.8325], ["O", 0.3145, 0.9564, 0.3357], ["Al", 0.7253, 0.7499, 0.8075], ["O", 0.9814, 0.7883, 0.7093], ["O", 0.6156, 0.9466, 0.4963], ["O", 0.481, 0.4986, 0.2745], ["Al", 0.4794, 0.2254, 0.6003], ["O", 0.4395, 0.6874, 0.6355], ["O", 0.28, 0.2445, 0.2792], ["O", 0.1751, 0.5281, 0.6381], ["Al", 0.1248, 0.8249, 0.6703], ["Al", 0.2139, 0.3744, 0.4061], ["O", 0.6493, 0.0425, 0.8287], ["Al", 0.8896, 0.8446, 0.4955], ["Al", 0.9365, 0.5916, 0.5356], ["La", 0.185, 0.5949, 0.486], ["Al", 0.6106, 0.2584, 0.4022], ["O", 0.8266, 0.7404, 0.6235], ["O", 0.7919, 0.6056, 0.4132], ["Al", 0.6087, 0.7956, 0.4913], ["O", 0.7334, 0.8926, 0.7858], ["Al", 0.5117, 0.8118, 0.3307], ["O", 0.009, 0.3546, 0.4909], ["O", 0.2952, 0.5432, 0.5456], ["O", 0.0744, 0.4184, 0.7733], ["O", 0.6353, 0.9346, 0.6972], ["O", 0.871, 0.4947, 0.7551], ["O", 0.8007, 0.5145, 0.8453], ["O", 0.0179, 0.2133, 0.2765], ["O", 0.575, 0.6152, 0.7894], ["La", 0.6981, 0.141, 0.6549], ["O", 0.6906, 0.6526, 0.2248], ["Al", 0.2598, 0.0916, 0.7197], ["O", 0.0964, 0.6535, 0.5572], ["O", 0.7379, 0.7801, 0.4681], ["Al", 0.2481, 0.8117, 0.305], ["Al", 0.9648, 0.1545, 0.3461], ["O", 0.2464, 0.9446, 0.7055], ["O", 0.323, 0.46, 0.4564], ["O", 0.8826, 0.986, 0.6925], ["Al", 0.3747, 0.9321, 0.5835], ["O", 0.888, 0.1024, 0.5071], ["Al", 0.968, 0.3006, 0.7348], ["O", 0.2736, 0.1366, 0.4974], ["La", 0.6803, 0.8134, 0.6358], ["O", 0.0045, 0.9473, 0.4518], ["O", 0.4584, 0.7332, 0.4612], ["Al", 0.0883, 0.3587, 0.6427], ["O", 0.8084, 0.8499, 0.3751], ["O", 0.6968, 0.6638, 0.7052], ["O", 0.529, 0.2452, 0.5353], ["Al", 0.7355, 0.0618, 0.5344], ["O", 0.2967, 0.0455, 0.8827], ["Al", 0.353, 0.3296, 0.6613], ["O", 0.7879, 0.9887, 0.8844], ["O", 0.4715, 0.792, 0.8297], ["La", 0.289, 0.3493, 0.5347], ["Al", 0.5649, 0.092, 0.7952], ["O", 0.238, 0.7931, 0.8847], ["Al", 0.6186, 0.6506, 0.2809], ["O", 0.1728, 0.8498, 0.2564], ["O", 0.2481, 0.477, 0.2944], ["O", 0.677, 0.1907, 0.368], ["Al", 0.9699, 0.2114, 0.4588], ["O", 0.6027, 0.4145, 0.7507], ["O", 0.5981, 0.3875, 0.3697], ["O", 0.9068, 0.925, 0.5532], ["O", 0.9687, 0.561, 0.4741], ["O", 0.3252, 0.5362, 0.8272], ["Al", 0.9754, 0.9177, 0.3854], ["O", 0.5017, 0.3871, 0.4703], ["O", 0.7097, 0.3605, 0.4535], ["O", 0.4094, 0.3207, 0.6002], ["O", 0.9004, 0.4468, 0.5764], ["O", 0.8092, 0.0544, 0.3188], ["Al", 0.1513, 0.6489, 0.618], ["Al", 0.3319, 0.3903, 0.3039], ["O", 0.8245, 0.1587, 0.74], ["Al", 0.9799, 0.5412, 0.3183], ["O", 0.3969, 0.9554, 0.8048], ["O", 0.8771, 0.8637, 0.2735], ["O", 0.1871, 0.1341, 0.6652], ["Al", 0.7172, 0.6979, 0.4052], ["Al", 0.7578, 0.4307, 0.6036], ["O", 0.0923, 0.9011, 0.616], ["O", 0.5064, 0.9861, 0.6243], ["O", 0.756, 0.2071, 0.5491], ["O", 0.2504, 0.3841, 0.6386], ["O", 0.3502, 0.3808, 0.371], ["Al", 0.847, 0.5002, 0.4327], ["O", 0.5426, 0.1103, 0.7275], ["Al", 0.0844, 0.3713, 0.2968], ["Al", 0.9492, 0.8256, 0.5846], ["O", 0.4057, 0.2335, 0.694], ["O", 0.5947, 0.929, 0.3732], ["O", 0.3673, 0.7723, 0.2995], ["O", 0.3338, 0.8664, 0.4357], ["Al", 0.2747, 0.6138, 0.3341], ["O", 0.3482, 0.1382, 0.7784], ["O", 0.1444, 0.6542, 0.3288], ["O", 0.0958, 0.0423, 0.7485], ["Al", 0.9159, 0.3225, 0.5485], ["Al", 0.7741, 0.9975, 0.7349], ["O", 0.0614, 0.6537, 0.6706], ["La", 0.9984, 0.6492, 0.8277], ["Al", 0.4798, 0.6486, 0.8313], ["O", 0.088, 0.3127, 0.3599], ["Al", 0.4942, 0.4273, 0.4076], ["O", 0.0552, 0.2492, 0.6961], ["O", 0.113, 0.1329, 0.5716], ["O", 0.8776, 0.5962, 0.2958], ["Al", 0.193, 0.0676, 0.6047], ["O", 0.6127, 0.2545, 0.8023], ["Al", 0.2266, 0.5479, 0.7812], ["O", 0.5555, 0.5926, 0.4122], ["Al", 0.9325, 0.5084, 0.6941], ["Al", 0.4175, 0.6846, 0.5692], ["Al", 0.1602, 0.0928, 0.4501], ["Al", 0.4123, 0.6045, 0.4191], ["O", 0.8741, 0.1486, 0.4043], ["Al", 0.5681, 0.5341, 0.7333], ["La", 0.1876, 0.0467, 0.3032], ["Al", 0.6251, 0.3865, 0.5031], ["O", 0.6316, 0.2907, 0.6276], ["O", 0.1289, 0.8788, 0.8058], ["O", 0.4172, 0.9992, 0.5197], ["O", 0.2065, 0.6783, 0.7984], ["O", 0.4634, 0.1374, 0.4291], ["Al", 0.5044, 0.24, 0.7473], ["Al", 0.8907, 0.7448, 0.3033], ["Al", 0.0416, 0.1003, 0.6988], ["O", 0.8182, 0.5293, 0.6581], ["O", 0.714, 0.6396, 0.3298], ["O", 0.9952, 0.2652, 0.5898], ["O", 0.941, 0.3723, 0.6787], ["Al", 0.0133, 0.8806, 0.7671], ["O", 0.8684, 0.4711, 0.3697], ["O", 0.3401, 0.0709, 0.5984], ["O", 0.2588, 0.8136, 0.6291], ["Al", 0.4139, 0.1305, 0.4952], ["H", 0.7597, 0.736, 0.2177], ["H", 0.138, 0.8018, 0.2257], ["H", 0.4906, 0.4608, 0.2436], ["H", 0.9526, 0.1791, 0.2511], ["H", 0.2594, 0.8726, 0.9006], ["H", 0.8092, 0.0736, 0.893], ["H", 0.3542, 0.1317, 0.8913], ["H", 0.7973, 0.9463, 0.9138]]}, "definitions": "The barrier for holes is the channel's valence edge less the insulator's, and that for electrons is the insulator's conduction edge less the channel's. By our own rule, the glass's valence edge passes over one filled level for every 20 anions, which in oxides usually puts it 0.2 to 0.7 eV under the highest, and with nitrogen can put it further. Its conduction edge passes over up to as many empty levels that are spread over fewer than ten atoms.", "run_times": ["r²SCAN and HSE06 on the channel in our DFT code, 2 runs (3 to 12 atoms): 17 to 235 s each on 16 vCPUs (AMD EPYC, Intel Xeon).", "melt, quench and vibrations of the glass with PET-MAD, 6 runs (120 atoms): 2,777 to 2,895 s each on 4 vCPUs (AMD EPYC).", "r²SCAN relaxation of the glass in our DFT code, 6 runs (120 atoms): 106 to 367 s each on 16 vCPUs (AMD EPYC, Intel Xeon).", "levels of the glass in our DFT code, once with HSE06 and twice with dielectric-dependent PBE0, 6 runs (120 atoms): 172 to 497 s each on 16 vCPUs (AMD EPYC, Intel Xeon).", "melt and quench of the film with PET-MAD, 16 runs (177 atoms): 2,687 to 3,466 s each on 4 vCPUs (AMD EPYC).", "relaxation of the sheet on the film with PET-MAD and D3, 16 runs (213 atoms): 375 to 1,069 s each on 4 vCPUs (AMD EPYC, Intel Xeon).", "r²SCAN+rVV10 relaxation of the stack in our DFT code, 16 runs (213 atoms): 80 to 313 s each on 16 vCPUs (AMD EPYC, Intel Xeon)."]}